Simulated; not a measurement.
{"formula": "PuO2", "space_group": "Fm-3m", "property": "refractive index and optical absorption", "method": {"name": "r²SCAN by independent particles, moved to HSE06's gap, without excitons, local fields, phonons or spin–orbit coupling", "program": "dft", "known_error": "In our test on PbTe, whose gap spin–orbit coupling nearly closes, this method falsely made it a solar cell of 28% efficiency."}, "notes": ["Spin–orbit coupling, which is left out, splits a partly filled f shell, and may change the gap and this spectrum markedly.", "The onsets share the error of HSE06's gap. In our tests on four magnetic dioxides of actinides, HSE06 missed the measured gap by 0.3 eV on average.", "The remaining notes are on the crystal's structure and ground state.", "A partly filled 5f shell has several states in r²SCAN, and a calculation can end in one that is up to 0.1 eV per atom above the lowest, with another gap and another ranking of the magnetic orders.", "r²SCAN puts the filled 5f levels of plutonium too high and the empty ones too low, so the real gap may be much wider than r²SCAN's, as it was by 1.5 to 2 eV in our tests of three dioxides.", "With spin–orbit coupling a gap in r²SCAN is usually too narrow, so it needn't be nearer the real one than the gap without.", "r²SCAN can choose the wrong magnetic order, or give one to a crystal that really has none."], "caution": "Some of these results are doubtful; see the notes after them.", "values": {"refractive_index_at_long_wavelengths": 2.32, "electronic_permittivity": 5.38, "refractive_index_at_589_nm": 2.42, "abbe_number": 15, "onset_of_direct_absorption_at_1_per_μm_eV": 3.35, "onset_above_band_gap_eV": 0.34, "onset_of_direct_absorption_at_10_per_μm_eV": 3.41, "direct_absorption_at_589_nm_per_μm": 0, "efficiency_of_an_ideal_solar_cell_0.5_μm_thick_by_direct_absorption_percent": 1.9}, "measured": ["The measured optical gap is 2.8 ± 0.1 eV, from a fit that assumes a direct gap, at room temperature, by optical absorption, on an epitaxial film, taken here to be of the form with space group Fm-3m (McCleskey et al., Journal of Applied Physics, 2013).", "A measured optical gap includes the effect of vibrations, which usually narrow it, by as much as 1 eV in the widest gaps. The exciton's binding lowers it too, and only some calculations include that. It can lie above a calculated one where the gap is indirect or forbidden, or where it is read from a Tauc plot, which depends on the kind of transition that is assumed.", "Measured: refractive index 2.35 (at 671 nm).", "Measured: refractive index 2.402 (at 589 nm)."], "structure": {"cell": {"a": 5.403}, "sites": [["Pu", "4a", 0, 0, 0], ["O", "8c", 0.25, 0.25, 0.25]], "relaxed_in": "r²SCAN", "starting_structure": "a measured one from the Crystallography Open Database"}, "ground_state": {"method": "r²SCAN", "program": "dft", "energy_above_hull_meV_per_atom": 0, "magnetic_order": "antiferromagnetic"}, "notes_on_the_results": {"notes": ["Spin–orbit coupling takes much of r²SCAN's gap, so this spectrum, which lacks it, may be far from the real one.", "Every transition is moved up by 1.89 eV, which makes the least direct gap 3.26 eV, as in HSE06. The band gap in HSE06 is 3.01 eV, and without phonons nothing is absorbed between the two.", "The transition across r²SCAN's least direct gap is forbidden or nearly so: its Kane energy 2|p|²/m is under 0.01 eV. No transition at that point up to 3.0 eV higher has a mean Kane energy of 1 eV.", "The polarisations' onsets lie close together: their spread, from where one reaches 1 per μm to where all do, is 0.05 eV.", "Up to 10 eV, the mean ε₂, smoothed, has peaks of 3.7 at 3.5 eV, 4.2 at 3.9 eV, 3.6 at 5.5 eV and 6.6 at 8.0 eV.", "Sunlight (AM1.5G) offers 1.8 mA/cm² above the band gap of 3.01 eV, of which a film 500 nm thick on a mirror, with no reflection at its front, absorbs 0.8 by direct transitions. With only the radiative loss of a perfect absorber with that gap, a film's efficiency would be 1.9%. That is as uncertain as the absorption near the edge.", "The shift exceeds the gap that it corrects, so the strength of the absorption near the edge is uncertain. Where that absorption is strong, the index is uncertain too, even at long wavelengths. In a magnet one shift for all transitions is crude, and those within an ion's own shell, which colour many such crystals, are missing. Its magnetic order, with its orbitals, has less symmetry than the given structure, and so adds to any difference between polarisations. Domains, or warmth, would average that part out. With Pu, spin–orbit coupling could lower the edge by as much as 1.2 eV. If p, d or f levels of Pu form a band edge, spin–orbit coupling mixes them, which can brighten a weak or forbidden transition, though not one that parity forbids. r²SCAN misplaces the f levels of Pu, so the transitions from or to them are unreliable.", "The order of its spins splits polarisations that the given structure makes alike, so the spread of the onsets is unsure, and the birefringence may owe something to that order.", "The remaining notes are on the crystal's structure and ground state.", "The ground state's moments on plutonium are the spins alone, without the orbital moments that spin–orbit coupling brings. The real moments on plutonium, and their order, may be quite different, or they may vanish.", "A distortion to a lower symmetry strains the crystal by up to 0.9% and shifts atoms by up to 0.03 Å, which is averaged out in the structure that is given."]}, "run_times": {"this_property": ["HSE06 single point with band energies, 2 runs (6 atoms, 108 k-points, bands at 5 k-points, spin-polarised): 60 to 89 s each on 16 vCPUs (AMD EPYC).", "PBEsol+U single point, 4 runs (6 atoms, 32 k-points, spin-polarised): 4 to 29 s each on 4 vCPUs (Intel Xeon), summing to 43 s.", "PBEsol+U search for the lowest filling of the orbitals (6 atoms, 32 k-points, spin-polarised, light settings): 3.5 min on 4 vCPUs (Intel Xeon).", "r²SCAN single point with independent-particle optics, 2 runs (6 atoms, 500 k-points, spin-polarised): 26 s (1 k-point for the optics, 33 empty bands) and 11 min (43 empty bands) on 4 vCPUs (Intel Xeon).", "Together these used 1.7 vCPU-hours."]}}